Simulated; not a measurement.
{"series": "Ions by the loss of Br from CrOBrₙ, in the gas", "what_changes": "the number of Br ligands, n", "about": "These values are gathered from the members' own records, and the series may have further members that aren't given here. A pair of members is compared in the methods that have both. The methods disagree on it if two put it in opposite orders, each by more than any stated margin, and it's otherwise too close to tell if one is within that margin. Signs are counted likewise. A percentage is null where the mean size is within the margin. Agreement between methods doesn't show that they're right.", "quantities": [{"quantity": "the threshold at 0 K of dissociative attachment, with the electron on what is lost, in eV", "methods_and_checks": ["A threshold is the least energy that an electron has to bring for the parts at rest, with no barrier or resonance calculated, and a negative one means that the step gives out energy. Single points in PySCF, in a triple-zeta basis with diffuse functions (quadruple zeta for CCSD(T)), on ωB97X-D3(BJ) structures, with a shared spin–orbit shift and, unless the value is vertical, zero-point energy. A member may never have been made. Each ion has the lowest form that any start reached. Other isomers weren't searched for, and may lie lower. Thresholds of attachment aren't checked against measurements."], "members": [{"member": "e⁻ + CrOBr → CrO + Br⁻", "note": "In the reference determinant of B2GP-PLYP-D3(BJ), CrOBr is a mixture of spins (⟨S²⟩ is 4.23, against 3.75 for a pure quartet), which makes B2GP-PLYP-D3(BJ) less sure. In the reference determinant of B2GP-PLYP-D3(BJ), CrO is a mixture of spins (⟨S²⟩ is 6.56, against 6.00 for a pure quintet), which makes B2GP-PLYP-D3(BJ) less sure.", "ωB97M-V": 0.42, "PBE0-D3(BJ)": 0.39, "r²SCAN-D4": 0.47, "B2GP-PLYP-D3(BJ)": 0.58, "CCSD(T)": 0.6}, {"member": "e⁻ + CrOBr2 → CrOBr + Br⁻", "note": "In the reference determinant of CCSD(T), CrOBr2 is a mixture of spins (⟨S²⟩ is 2.16, against 2.00 for a pure triplet), which makes CCSD(T) and B2GP-PLYP-D3(BJ) less sure. In the reference determinant of B2GP-PLYP-D3(BJ), CrOBr is a mixture of spins (⟨S²⟩ is 4.23, against 3.75 for a pure quartet), which makes B2GP-PLYP-D3(BJ) less sure.", "ωB97M-V": -0.39, "PBE0-D3(BJ)": -0.27, "r²SCAN-D4": -0.06, "B2GP-PLYP-D3(BJ)": 0.29, "CCSD(T)": -0.13}, {"member": "e⁻ + CrOBr3 → CrOBr2 + Br⁻", "note": "ωB97M-V is 0.45 eV from CCSD(T) for this value, so the main value is unsure. CCSD(T) is unsure, since its triples move it by 0.87 eV for this value. Its own record has more doubts.", "ωB97M-V": -1.89, "PBE0-D3(BJ)": -1.63, "r²SCAN-D4": -1.12, "B2GP-PLYP-D3(BJ)": -1.73, "CCSD(T)": -1.44}], "agreement": {"margin": 0.05, "all methods": {"on_each_member's_sign": {"agree": 2, "disagree": 1}, "on_each_pair's_order": {"agree": 3, "disagree": 0}}, "PBE0-D3(BJ) against ωB97M-V": {"on_each_member's_sign": {"agree": 3, "disagree": 0}, "on_each_pair's_order": {"agree": 3, "disagree": 0}, "mean_difference": 0.117, "mean_absolute_difference_as_percent_of_the_mean_size": 15.2, "mean_absolute_difference_in_changes_between_members_as_percent_of_their_mean_size": 12.6}, "r²SCAN-D4 against ωB97M-V": {"on_each_member's_sign": {"agree": 3, "disagree": 0}, "on_each_pair's_order": {"agree": 3, "disagree": 0}, "mean_difference": 0.383, "mean_absolute_difference_as_percent_of_the_mean_size": 42.6, "mean_absolute_difference_in_changes_between_members_as_percent_of_their_mean_size": 31.2}, "B2GP-PLYP-D3(BJ) against ωB97M-V": {"on_each_member's_sign": {"agree": 2, "disagree": 1}, "on_each_pair's_order": {"agree": 3, "disagree": 0}, "mean_difference": 0.333, "mean_absolute_difference_as_percent_of_the_mean_size": 37.0, "mean_absolute_difference_in_changes_between_members_as_percent_of_their_mean_size": 22.5}, "CCSD(T) against ωB97M-V": {"on_each_member's_sign": {"agree": 3, "disagree": 0}, "on_each_pair's_order": {"agree": 3, "disagree": 0}, "mean_difference": 0.297, "mean_absolute_difference_as_percent_of_the_mean_size": 33.0, "mean_absolute_difference_in_changes_between_members_as_percent_of_their_mean_size": 11.7}}}, {"quantity": "the threshold at 0 K of dissociative ionisation, in eV", "methods_and_checks": ["A threshold is the least energy that an electron has to bring for the parts at rest, with no barrier or resonance calculated, and a negative one means that the step gives out energy. Single points in PySCF, in a triple-zeta basis with diffuse functions (quadruple zeta for CCSD(T)), on ωB97X-D3(BJ) structures, with a shared spin–orbit shift and, unless the value is vertical, zero-point energy. A member may never have been made. Each ion has the lowest form that any start reached. Other isomers weren't searched for, and may lie lower. The check that follows covers only the members that are marked as within it. On 16 measured thresholds of dissociative ionisation (of halomethanes, three hydrides and three carbonyls), ωB97M-V is off by a mean of 0.25 eV (2.1%), which passes the limit of 3% that was set beforehand, as do its trends."], "members": [{"member": "e⁻ + CrOBr → CrO⁺ + Br + 2 e⁻", "note": "In the reference determinant of B2GP-PLYP-D3(BJ), CrOBr is a mixture of spins (⟨S²⟩ is 4.23, against 3.75 for a pure quartet), which makes B2GP-PLYP-D3(BJ) less sure. In the reference determinant of CCSD(T), CrO⁺ is a mixture of spins (⟨S²⟩ is 4.21, against 3.75 for a pure quartet), which makes CCSD(T) and B2GP-PLYP-D3(BJ) less sure.", "ωB97M-V": 11.66, "PBE0-D3(BJ)": 11.88, "r²SCAN-D4": 12.22, "B2GP-PLYP-D3(BJ)": 12.04, "CCSD(T)": 11.98}, {"member": "e⁻ + CrOBr2 → CrOBr⁺ + Br + 2 e⁻", "note": "The methods disagree on the spin of CrOBr⁺: the singlet is lower in B2GP-PLYP-D3(BJ), by up to 0.43 eV. The relaxed CrOBr⁺ is taken as the triplet in every method. In the reference determinant of CCSD(T), CrOBr2 is a mixture of spins (⟨S²⟩ is 2.16, against 2.00 for a pure triplet), which makes CCSD(T) and B2GP-PLYP-D3(BJ) less sure. Its own record has more doubts.", "ωB97M-V": 12.03, "PBE0-D3(BJ)": 12.13, "r²SCAN-D4": 12.27, "B2GP-PLYP-D3(BJ)": 12.45, "CCSD(T)": 12.16}, {"member": "e⁻ + CrOBr3 → CrOBr2⁺ + Br + 2 e⁻", "note": "In the reference determinant of B2GP-PLYP-D3(BJ), CrOBr3 is a mixture of spins (⟨S²⟩ is 1.39, against 0.75 for a pure doublet), which makes B2GP-PLYP-D3(BJ) less sure. In ωB97M-V, CrOBr2⁺ is a mixture of spins (⟨S²⟩ is 0.98, against 0.75 for a pure doublet), and no energy is corrected for that.", "ωB97M-V": 11.69, "PBE0-D3(BJ)": 11.75, "r²SCAN-D4": 11.84, "B2GP-PLYP-D3(BJ)": 12.08, "CCSD(T)": 11.93}], "agreement": {"margin": 0.05, "all methods": {"on_each_member's_sign": {"agree": 3, "disagree": 0}, "on_each_pair's_order": {"agree": 1, "disagree": 0, "too_close_to_tell": 2}}, "PBE0-D3(BJ) against ωB97M-V": {"on_each_member's_sign": {"agree": 3, "disagree": 0}, "on_each_pair's_order": {"agree": 2, "disagree": 0, "too_close_to_tell": 1}, "mean_difference": 0.127, "mean_absolute_difference_as_percent_of_the_mean_size": 1.1, "mean_absolute_difference_in_changes_between_members_as_percent_of_their_mean_size": 43.2}, "r²SCAN-D4 against ωB97M-V": {"on_each_member's_sign": {"agree": 3, "disagree": 0}, "on_each_pair's_order": {"agree": 1, "disagree": 0, "too_close_to_tell": 2}, "mean_difference": 0.317, "mean_absolute_difference_as_percent_of_the_mean_size": 2.7, "mean_absolute_difference_in_changes_between_members_as_percent_of_their_mean_size": 110.8}, "B2GP-PLYP-D3(BJ) against ωB97M-V": {"on_each_member's_sign": {"agree": 3, "disagree": 0}, "on_each_pair's_order": {"agree": 2, "disagree": 0, "too_close_to_tell": 1}, "mean_difference": 0.397, "mean_absolute_difference_as_percent_of_the_mean_size": 3.4, "mean_absolute_difference_in_changes_between_members_as_percent_of_their_mean_size": 10.8}, "CCSD(T) against ωB97M-V": {"on_each_member's_sign": {"agree": 3, "disagree": 0}, "on_each_pair's_order": {"agree": 2, "disagree": 0, "too_close_to_tell": 1}, "mean_difference": 0.23, "mean_absolute_difference_as_percent_of_the_mean_size": 2.0, "mean_absolute_difference_in_changes_between_members_as_percent_of_their_mean_size": 51.4}}}, {"quantity": "the threshold at 0 K of dissociative attachment, with the electron on what remains, in eV", "methods_and_checks": ["A threshold is the least energy that an electron has to bring for the parts at rest, with no barrier or resonance calculated, and a negative one means that the step gives out energy. Single points in PySCF, in a triple-zeta basis with diffuse functions (quadruple zeta for CCSD(T)), on ωB97X-D3(BJ) structures, with a shared spin–orbit shift and, unless the value is vertical, zero-point energy. A member may never have been made. Each ion has the lowest form that any start reached. Other isomers weren't searched for, and may lie lower. Thresholds of attachment aren't checked against measurements."], "members": [{"member": "e⁻ + CrOBr → CrO⁻ + Br", "note": "The methods disagree on the spin of CrO⁻: the quartet is lower in ωB97M-V, by up to 0.02 eV. The relaxed CrO⁻ is taken as the sextet in every method. In the reference determinant of B2GP-PLYP-D3(BJ), CrOBr is a mixture of spins (⟨S²⟩ is 4.23, against 3.75 for a pure quartet), which makes B2GP-PLYP-D3(BJ) less sure.", "ωB97M-V": 2.48, "PBE0-D3(BJ)": 2.49, "r²SCAN-D4": 2.54, "B2GP-PLYP-D3(BJ)": 2.34, "CCSD(T)": 2.71}, {"member": "e⁻ + CrOBr2 → CrOBr⁻ + Br", "note": "ωB97M-V is 0.43 eV from CCSD(T) for this value, so the main value is unsure. CCSD(T) is unsure, since its triples move it by 0.79 eV for this value. Its own record has more doubts.", "ωB97M-V": 0.8, "PBE0-D3(BJ)": 0.98, "r²SCAN-D4": 1.35, "B2GP-PLYP-D3(BJ)": 1.25, "CCSD(T)": 1.23}, {"member": "e⁻ + CrOBr3 → CrOBr2⁻ + Br", "note": "ωB97M-V is 0.79 eV from CCSD(T) for this value, so the main value is unsure. CCSD(T) is unsure, since its triples move it by 1.45 eV for this value. Its own record has more doubts.", "ωB97M-V": -1.85, "PBE0-D3(BJ)": -1.38, "r²SCAN-D4": -0.48, "B2GP-PLYP-D3(BJ)": -1.38, "CCSD(T)": -1.07}], "agreement": {"margin": 0.05, "all methods": {"on_each_member's_sign": {"agree": 3, "disagree": 0}, "on_each_pair's_order": {"agree": 3, "disagree": 0}}, "PBE0-D3(BJ) against ωB97M-V": {"on_each_member's_sign": {"agree": 3, "disagree": 0}, "on_each_pair's_order": {"agree": 3, "disagree": 0}, "mean_difference": 0.22, "mean_absolute_difference_as_percent_of_the_mean_size": 12.9, "mean_absolute_difference_in_changes_between_members_as_percent_of_their_mean_size": 10.6}, "r²SCAN-D4 against ωB97M-V": {"on_each_member's_sign": {"agree": 3, "disagree": 0}, "on_each_pair's_order": {"agree": 3, "disagree": 0}, "mean_difference": 0.66, "mean_absolute_difference_as_percent_of_the_mean_size": 38.6, "mean_absolute_difference_in_changes_between_members_as_percent_of_their_mean_size": 30.3}, "B2GP-PLYP-D3(BJ) against ωB97M-V": {"on_each_member's_sign": {"agree": 3, "disagree": 0}, "on_each_pair's_order": {"agree": 3, "disagree": 0}, "mean_difference": 0.26, "mean_absolute_difference_as_percent_of_the_mean_size": 20.7, "mean_absolute_difference_in_changes_between_members_as_percent_of_their_mean_size": 14.1}, "CCSD(T) against ωB97M-V": {"on_each_member's_sign": {"agree": 3, "disagree": 0}, "on_each_pair's_order": {"agree": 3, "disagree": 0}, "mean_difference": 0.48, "mean_absolute_difference_as_percent_of_the_mean_size": 28.1, "mean_absolute_difference_in_changes_between_members_as_percent_of_their_mean_size": 12.7}}}]}